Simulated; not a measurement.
{"property": "binding of a point defect to a dislocation", "host": "Si", "host_structure": "diamond-cubic", "dislocation": "30° Shockley partial", "burgers_vector": "1/6⟨112⟩, 2.22 Å long", "line": "⟨110⟩", "glide_plane": "{111}", "form": "glide set, with its core atoms paired along the line", "defect": "interstitial H", "series": ["Interstitials at the 30° Shockley partial in Si, by defect", "Interstitial H at the dislocations of Si, by dislocation", "Interstitial H at the 30° Shockley partial in diamond-cubic elements, by host"], "definition": "The defect's energy in the perfect crystal less that at its best place found at the core, each over the same cell without it, so that a positive value means attraction. The defect is defined by the atoms added and removed, and may take any shape. The main value has the Fermi level at the middle of each method's own gap, and on each side the charge that HSE06 makes stable there, among those found. The cores' own bands keep their filling.", "cell": "A periodic cell of 576 atoms, 15.4 Å long along the line, has two straight dislocations of opposite sign, joined by a ribbon of intrinsic stacking fault. Each lies 18 Å from the nearest other, and the cell was strained to cancel its mean stress, except along the line. One dislocation takes the defect.", "method": "Plane-wave PAW DFT in our DFT code, at 0 K, with no vibrations or spin–orbit coupling. Every run has a cutoff of 330 eV (the middle of its fade, and below the program's default for many elements) and Gaussian smearing of 0.01 eV. r²SCAN relaxed the structures, at its own lattice. The values in HSE06 and a dielectric-dependent r²SCAN hybrid (8.5% exact exchange, which is 1/ε∞ in r²SCAN) are single points on those. Each supercell's energy follows our DFT code's search for lower electronic states, magnetic ones included. The reference is a perfect supercell of 576 atoms with the same length along the line. Forces are under 0.02 eV/Å, at the k-point (¼, ¼, ¼). Charged cells have Kumagai and Oba's correction, with r²SCAN's static permittivity (a mean of 11.7), and the two cells are aligned by the potential at the atoms farthest from the cores. A charge counts only where our own test finds its carriers bound to the defect, and not spread through the cell or along a core. A carrier that only a hybrid's own relaxation would trap is missed.", "search": "At the core the learned potential PET-MAD made 96 relaxations, from unlike hollows and other places and from random leaps. At each charge of the main search another learned potential relaxed 76 starts. DFT relaxed 14 structures: the lowest of those, and at other charges its own lowest. The perfect crystal was searched likewise, with 10 in DFT.", "known_errors": "This kind of calculation missed its small check against measurements. In Si, r²SCAN binds neutral O 44% and neutral B 90% more strongly than measured, and neutral Au 53% more weakly, though measurements average over sites. A weaker check of sites, mostly against images of nitride alloys, passed with 9 of 10: in eight cases in GaN, AlN and diamond (four from one experiment) r²SCAN puts the solute on the observed side of the core, as its size alone would, and in GaN it picks the dislocation that gathers more Al, but not the one that gathers more Mg. Binding energies in other hosts, and the charge levels, are unchecked. In 15 repeats, a cell with 1.8 times the atoms changed r²SCAN's binding by 0.025 eV (3%) on average, and by up to 0.08 eV (20%) for a charged dopant in GaAs. In 5, a longer line changed it by 0.016 eV (1%) on average. In 29 random cases, two searches from different seeds, one twice as wide and neither with exchanges of atoms, gave main values within 0.05 eV in 25. For a vacancy and an interstitial in SiC they differed by 0.6 and 0.7 eV (19 and 66%). In 6 cases the energy at some charge differed by over 0.1 eV, so the other charges and the levels are less sure. On 67 bindings in 14 semiconductors, r²SCAN in VASP differed by 0.024 eV (2%) on average, and at most by 0.18 eV (43%), for Cu in InP. That leaves out five in which VASP ended in another spin state, and those in which it gave no value. In 58 tests of r²SCAN, PBEsol and RPBE on small cells, these settings gave forces within 0.5% of those at 600 eV with the default cores.", "charge": {"at_the_core": 1, "in_the_perfect_crystal": 1}, "binding_energy_eV": {"r²SCAN": 0.64, "HSE06": 0.58, "dielectric-dependent r²SCAN hybrid": 0.63}, "agreement": "All find attraction. They span 0.06 eV, or 10% of their mean size.", "by_charge": {"+3": {"r²SCAN at the core": "leaves holes in a band", "r²SCAN in the perfect crystal": "not calculated"}, "+1": {"r²SCAN at the core": "2 Si at 1.67 Å, 0.0 μB", "r²SCAN in the perfect crystal": "2 Si at 1.59 Å, 0.0 μB", "binding_eV": {"r²SCAN": 0.64, "HSE06": 0.58}}, "0": {"r²SCAN at the core": "1 Si at 1.51 Å, 1.0 μB", "r²SCAN in the perfect crystal": "2 Si at 1.62 Å, 1.0 μB", "binding_eV": {"r²SCAN": 0.82, "HSE06": 0.84}}, "−1": {"r²SCAN at the core": "1 Si at 1.52 Å, 0.0 μB", "r²SCAN in the perfect crystal": "1 Si at 1.70 Å, 0.0 μB", "binding_eV": {"r²SCAN": 0.68, "HSE06": 0.64}}, "−3": {"r²SCAN at the core": "not calculated", "r²SCAN in the perfect crystal": "leaves electrons in a band"}}, "charge_levels": {"about": "Transitions between the charges that count, in eV above the perfect crystal's valence edge, so with no shallow, hydrogen-like ones. HSE06 has only the charges that r²SCAN makes stable, or nearly so, in or near its gap, at the core or in the crystal. The core's are given only within the window in which the clean core stays neutral, as judged by the clean array's bands and by opening a bond to trap two carriers.", "r²SCAN": {"crystal's_gap": 0.77, "in_the_perfect_crystal": {"+1/−1": 0.56}, "window": [0.14, 0.73], "at_the_core": {"+1/0": 0.43, "0/−1": 0.66}, "binding_eV_with_the_Fermi_level_at_the_window's_ends": [0.64, 0.68]}, "HSE06": {"crystal's_gap": 1.15, "in_the_perfect_crystal": {"+1/−1": 0.81}, "window": [0.16, 1.11], "at_the_core": {"+1/0": 0.69, "0/−1": 0.87}, "binding_eV_with_the_Fermi_level_at_the_window's_ends": [0.58, 0.64]}}, "by_place": {"about": "r²SCAN's binding at each unlike place that it relaxed, with the charge +1 there and in the perfect crystal.", "columns": ["x from the core's middle (Å)", "y", "the clean site's volume (% over the crystal's)", "nearest atoms", "binding (eV)"], "rows": [[0.1, 0.8, 0.3, "2 Si at 1.67 Å", 0.64], [-1.0, -2.7, 4.7, "2 Si at 1.66 Å", 0.38], [0.4, 0.8, 3.6, "1 Si at 1.50 Å", 0.24], [-2.8, -0.2, 1.2, "2 Si at 1.60–1.65 Å", 0.22], [3.2, 1.8, 0.2, "2 Si at 1.60–1.62 Å", 0.19]]}, "structures_in_r²SCAN": {"about": "Of the main states. Atoms are given in Å from the guest, with z along the line, and at the core y normal to {111}. The crystal's nearest neighbours are 2.36 Å apart. An interstitial's clean site is the six nearest atoms of the clean cell. A Löwdin charge depends on its basis, and suits only a comparison of the two places.", "clean_core": {"period_ang": 7.7, "in_7.70_ang_of_line": {"rings_of_3_4_5_or_7_atoms": {"5": 3}, "atoms_without_their_four_usual_neighbours": {}}, "shortest_and_longest_bonds_ang": {"Si–Si": [2.31, 2.46]}, "least_and_greatest_bond_angle_deg": [90, 126]}, "at_the_core": {"ang_from_the_core's_middle": 0.8, "side": "the extra half-plane's (compressed)", "clean_site's_Voronoi_volume_percent_over_the_crystal's": 0.3, "electron's_potential_energy_at_the_clean_site_over_the_far_atoms'_eV": 0.07, "nearest_atoms": "2 Si at 1.67 Å", "host_atoms_that_moved_over_0.3_bonds": 0, "Lowdin_charge_e": -0.1, "moment_added_to_the_cell_muB": 0.0, "charge_correction_eV": 0.07, "atoms": ["H 0.00 0.00 0.00", "Si 0.03 0.03 1.67", "Si -0.05 0.04 -1.67", "Si 2.08 -1.02 1.56", "Si -2.11 -1.00 -1.56", "Si 0.00 2.34 -1.88", "Si 0.02 2.33 1.95", "Si 3.15 -0.18 -0.37", "Si 1.95 -1.00 -2.30", "Si -1.99 -0.98 2.29", "Si -3.18 -0.18 0.36", "Si -1.12 3.09 0.06", "Si 1.70 -3.35 1.17", "Si -3.27 2.18 0.23", "Si 3.27 2.19 -0.18", "Si -1.79 -3.32 -1.19", "Si 2.23 3.04 1.78", "Si -0.58 -4.05 0.81"]}, "in_the_perfect_crystal": {"nearest_atoms": "2 Si at 1.59 Å", "host_atoms_that_moved_over_0.3_bonds": 0, "Lowdin_charge_e": -0.11, "moment_added_to_the_cell_muB": 0.0, "charge_correction_eV": 0.07, "atoms": ["H 0.00 0.00 0.00", "Si 0.00 -1.59 0.00", "Si 0.00 1.59 0.00", "Si -1.15 2.03 1.98", "Si 1.15 -2.03 1.98", "Si -2.29 -2.03 0.00", "Si 2.29 2.03 0.00", "Si -1.15 2.02 -1.99", "Si 1.15 -2.02 -1.99", "Si 0.01 1.18 3.85", "Si -0.01 -1.18 3.85", "Si -3.35 1.18 1.92", "Si -3.34 -1.18 1.94", "Si 3.35 -1.18 1.92", "Si 3.34 1.18 1.94", "Si -3.35 1.18 -1.92", "Si -3.34 -1.18 -1.94", "Si 3.35 -1.18 -1.92", "Si 3.34 1.18 -1.94", "Si -0.01 -1.18 -3.86", "Si 0.01 1.18 -3.86"]}}, "run_times": ["r²SCAN relaxation of the host alone in the dipole's cell, with a search for lower electronic states, in our DFT code (576 atoms): 293 s on 32 vCPUs (AMD EPYC).", "a search of a defect's sites and shapes, with the learned potential PET-MAD, 2 runs (576 atoms): 396 to 620 s each on 16 vCPUs (AMD EPYC).", "r²SCAN relaxation of the defect in the dipole's cell, with a search for lower electronic states, in our DFT code, 12 runs (577 atoms): 420 to 2,245 s each on 32 vCPUs (AMD EPYC, Intel Xeon).", "relaxations with a learned potential, and not DFT, 10 runs (577 atoms): 9 to 22 s each on one shared H100.", "r²SCAN relaxation of the defect in the dipole's cell, with a search for lower electronic states, in our DFT code, 2 runs (577 atoms): 32 to 48 s each on one H100.", "r²SCAN relaxation of the host after the guest has left, in the dipole's cell, with a search for lower electronic states, in our DFT code, 2 runs (576 atoms): 527 to 552 s each on 32 vCPUs (AMD EPYC).", "HSE06 single point of the defect in the dipole's cell, with a search for lower electronic states, in our DFT code, 4 runs (577 atoms): 42 to 49 s each on one H200.", "HSE06 single point of the host alone in the dipole's cell, with a search for lower electronic states, in our DFT code (576 atoms): 46 s on one H100.", "r²SCAN relaxation of carriers that the clean core traps, in the dipole's cell, with a search for lower electronic states, in our DFT code, 2 runs (576 atoms): 335 to 360 s each on 32 vCPUs (AMD EPYC).", "dielectric-dependent r²SCAN hybrid single point of the defect in the dipole's cell, with a search for lower electronic states, in our DFT code (577 atoms): 56 s on one H200.", "dielectric-dependent r²SCAN hybrid single point of the host alone in the dipole's cell, with a search for lower electronic states, in our DFT code (576 atoms): 57 s on one H200.", "r²SCAN relaxation of the host alone in the perfect supercell, with a search for lower electronic states, in our DFT code (576 atoms): 321 s on 32 vCPUs (AMD EPYC).", "r²SCAN relaxation of the defect in the perfect supercell, with a search for lower electronic states, in our DFT code, 9 runs (577 atoms): 432 to 1,337 s each on 32 vCPUs (AMD EPYC, Intel Xeon).", "r²SCAN relaxation of the defect in the perfect supercell, with a search for lower electronic states, in our DFT code (577 atoms): 61 s on one H100.", "HSE06 single point of the defect in the perfect supercell, with a search for lower electronic states, in our DFT code (577 atoms): 58 s on one H200.", "HSE06 single point of the host alone in the perfect supercell, with a search for lower electronic states, in our DFT code (576 atoms): 47 s on one H100.", "HSE06 single point of the defect in the perfect supercell, with a search for lower electronic states, in our DFT code, 2 runs (577 atoms): 48 to 57 s each on one H100.", "dielectric-dependent r²SCAN hybrid single point of the defect in the perfect supercell, with a search for lower electronic states, in our DFT code (577 atoms): 59 s on one H200.", "dielectric-dependent r²SCAN hybrid single point of the host alone in the perfect supercell, with a search for lower electronic states, in our DFT code (576 atoms): 56 s on one H200."]}